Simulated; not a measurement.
{"formula": "V3MoMn2", "space_group": "P4/mmm", "property": "plasma frequency and Fermi velocity", "method": {"name": "r²SCAN", "program": "The DFT code and BoltzTraP2 26.3.1", "known_error": "In our tests on 28 metals, its plasma frequencies missed the measured ones by 13% in the median and were mostly too high, most of all in the magnets Fe and FeSn, at 1.7 and 2.6 times the measured."}, "notes": ["BoltzTraP2 interpolated the bands from 816 irreducible k-points. The sums over the Fermi surface are at 300 K, without spin–orbit coupling. The plasma frequency is Drude's, unscreened. All electrons are taken to have one mean free path λ, which isn't calculated. Correlations that make electrons heavier are left out.", "These are the figures of the magnetic order that is given, and can change much with that order.", "The remaining notes are on the crystal's structure and ground state.", "r²SCAN can give a metal moments that are too large, or that the real one lacks, and can choose the wrong order.", "r²SCAN's large moments on V made several metals' volumes over 5% too large in our tests."], "structure": {"cell": {"a": 3.02, "c": 9.005}, "sites": [["V", "1a", 0, 0, 0], ["V", "2g", 0, 0, 0.3315], ["Mo", "1d", 0.5, 0.5, 0.5], ["Mn", "2h", 0.5, 0.5, 0.1616]], "relaxed_in": "r²SCAN", "starting_structure": "a calculated one from the Alexandria database"}, "values": {"plasma_frequency_eV": 3.58, "rms_fermi_velocity_1e5_m_per_s": 4.33, "resistivity_times_mean_free_path_1e-16_ohm_m2": 17.5, "lowest_plasma_frequency_eV": 1.38, "highest_plasma_frequency_eV": 4.27, "resistivity_times_mean_free_path_along_best_axis_1e-16_ohm_m2": 12.6, "resistivity_times_mean_free_path_along_worst_axis_1e-16_ohm_m2": 83.9}, "ground_state": {"method": "r²SCAN", "program": "dft", "energy_above_hull_meV_per_atom": 26, "magnetic_order": "antiferromagnetic"}, "notes_on_the_results": {"notes": ["The plasma frequency is 4.27 eV in the ab plane and 1.38 along c, with a root mean square of 3.58. On their own k-mesh, these sums have 0.36 states per eV and atom at the Fermi level.", "The resistivity times λ is 12.6 × 10⁻¹⁶ Ω m² in the ab plane and 83.9 along c, with a harmonic mean of 17.5."]}, "run_times": {"this_property": ["r²SCAN single point with band energies, 8 runs (12 atoms, 512 k-points, spin-polarised): from 16 s (bands at 63 k-points) to 43 s (bands at 320 k-points) on 16 vCPUs (AMD EPYC), summing to 4.2 min.", "BoltzTraP2, band interpolation and Boltzmann transport, 4 runs (12 atoms, 20 bands): from 5 s (63 irreducible k-points) to 9 s (816 irreducible k-points) on 4 vCPUs (AMD EPYC), summing to 26 s.", "Together these used 69 vCPU-minutes."]}}